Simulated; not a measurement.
{"formula": "ZrNb4Ir5", "space_group": "P4/mmm", "property": "Bader charges", "method": {"name": "r²SCAN, with Bader's analysis of the density", "program": "our DFT code", "known_error": "In our tests on over 100 crystals, our DFT code's and VASP's mean charges of an element differed by 0.01 e in the median, and by about 0.3 e at most, in perchlorates, where our DFT code's match a calculation with all the electrons."}, "notes": ["Sites are numbered by element in the order of the structure's list, and are given only where an element's atoms differ by 0.05 e or more.", "A Bader charge is not an oxidation state: in a salt it's usually smaller, and in an alloy it also counts how the atoms share the space.", "Our own script averages the atoms' charges, and gives any maximum of the density on a bond between two like atoms of a non-metal or metalloid to those atoms.", "Electrons between the atoms, as in an electride, count as an atom's unless the density has a maximum there.", "The values leave out spin–orbit coupling."], "values": {"mean_charges_e": {"Zr": 1.51, "Nb": 1.26, "Ir": -1.31}, "charges_of_unlike_sites_e": {"Ir1": -1.25, "Ir2": -1.39, "Ir3": -1.25}, "mean_basin_volumes_Å3": {"Zr": 12.6, "Nb": 12.7, "Ir": 19.7}}, "structure": {"cell": {"a": 2.902, "c": 19.202}, "sites": [["Zr", "1a", 0, 0, 0], ["Nb", "2g", 0, 0, 0.2014], ["Nb", "2g", 0, 0, 0.4006], ["Ir", "1d", 0.5, 0.5, 0.5], ["Ir", "2h", 0.5, 0.5, 0.1049], ["Ir", "2h", 0.5, 0.5, 0.3005]], "relaxed_in": "r²SCAN", "starting_structure": "a calculated one from the Alexandria database"}, "ground_state": {"method": "r²SCAN", "program": "our DFT code", "energy_above_hull_meV_per_atom": 56, "magnetic_order": "none"}, "run_times": {"this_property": ["Our DFT code, r²SCAN single point with Bader charges (10 atoms, 576 k-points): 25 s on 4 vCPUs (AMD EPYC)."]}}